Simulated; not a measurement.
{"formula": "Ag2CuMgF6", "space_group": "P2_1/c", "property": "magnetic ground state among collinear orders", "method": {"name": "r²SCAN", "program": "dft", "known_error": "On insulators without a U in our tests, it told rightly whether a magnet has a net moment or is an antiferromagnet in 124 of 135, missed measured ordered moments by 0.4 μB on average, and gave an order to 9 of 22 that really have none. Its competing phases and elements may have used any of our builds. Put on one zero, their energies agreed within 0.13 meV per atom in nine of ten, but about one magnetic run in fifty ended in another state."}, "notes": ["The moments are spins alone, and a site's is that within a sphere whose radius is about 0.4 of its atom's shortest bond.", "A label such as F1 counts that element's sites, in the structure's order."], "caution": "Some of these results are doubtful; see the notes after them.", "structure": {"cell": {"a": 5.639, "b": 5.658, "c": 9.414, "beta": 126.23}, "sites": [["Ag", "4e", 0.2569, 0.0283, 0.7504], ["Cu", "2a", 0, 0, 0], ["Mg", "2d", 0.5, 0, 0.5], ["F", "4e", 0.1702, 0.011, 0.2428], ["F", "4e", 0.2635, 0.7103, 0.0386], ["F", "4e", 0.3282, 0.2238, 0.0366]], "relaxed_in": "r²SCAN", "starting_structure": "a calculated one from the Alexandria database"}, "values": {"magnetic_order": "antiferromagnetic", "kind_of_order_is_decided_in_this_method": false, "net_moment_μB_per_formula_unit": 0.0, "site_moments_μB": {"Cu": [0.79, -0.79], "F1": [0.05, -0.05]}, "list_of_orders": [{"order": "the ground state's order (spins opposed in all of the Cu–Cu pairs at 5.49 Å and all at 5.53 Å)", "energy_meV_per_magnetic_atom": -0.4}, {"order": "spins opposed in half of the Cu–Cu pairs at 5.49 Å, half at 5.53 Å and all at 5.64 Å", "energy_meV_per_magnetic_atom": -0.3}, {"order": "spins opposed in half of the Cu–Cu pairs at 5.49 Å, half at 5.53 Å and none at 5.64 Å", "energy_meV_per_magnetic_atom": -0.3}, {"order": "spins opposed in all of the Cu–Cu pairs at 5.49 Å and none at 5.53 Å", "energy_meV_per_magnetic_atom": -0.2}, {"order": "parallel spins", "energy_meV_per_magnetic_atom": 0}]}, "ground_state": {"method": "r²SCAN", "program": "dft", "energy_above_hull_meV_per_atom": 20}, "notes_on_the_results": {"notes": ["By their coarse meshes of k-points, the list's energies can be several meV off.", "The lowest orders that were compared lie within 1 meV per magnetic atom of each other, so in this method the crystal would order only below about 10 K, if at all, unless other pairs of spins couple more strongly.", "The magnetic order is undecided, since the lowest states are too close to rank with confidence. One of them has a net moment of 1.0 μB per formula unit, and the values are for another. Spins are opposed in all of the Cu–Cu pairs at 5.49 Å and in all at 5.53 Å. The spins form alternating (001) layers, 3.8 Å apart.", "This is the lowest state found from nine collinear starts. The list's distances and energies, per Cu, are from rougher runs with fewer k-points, on the structure relaxed from parallel spins. With the full k-points, and relaxed only where that promised a gain, this state lies 0.4 meV per Cu below parallel spins. Relaxing this order promised next to no gain, so its structure is the one to which the parallel start relaxed. The gap depends on the order: in r²SCAN and on the same k-points, another state, with a net moment of 1.0 μB per formula unit, has a gap that is 0.14 eV narrower. The list leaves out further states, from −0.2 up.", "Without a U, the gap in r²SCAN of a compound with moments on an open d shell can be several times too narrow."]}}